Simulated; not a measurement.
{"step": "CH2C(O)CHC(CH)O* → CH2C(O)CHC(C)O* + H*", "face": "Mo(321)", "about": "Part of a network of reactions for the thermal atomic layer deposition of Mo on itself. The slab was cut from the crystal at rev-vdW-DF2's lattice (a = 3.149 Å), and is 8.2 Å thick, with its lowest 45% of atoms held. It has narrow (110) terraces, between close-packed steps. In rev-vdW-DF2's tests of this slab with Cl, CO and an adatom, a finer k-mesh than the energies' moved an energy of adsorption by up to 0.02 eV (0.9%), a wider cell (where the site was the same) by 0.010 eV (0.5%), and more held layers by 0.007 eV (0.4%), where the percentages are of those energies' mean size.", "method": "Plane-wave PAW DFT in our DFT code. rev-vdW-DF2 made the structures and vibrations, from starts that learned potentials proposed, and r²SCAN+rVV10, optB88-vdW and RPBE are single points on those structures. optB88-vdW is close kin to rev-vdW-DF2, so their agreement shows little, and RPBE has no dispersion, so it binds large fragments too weakly. A star marks what is adsorbed. Each fragment is alone in its cell on a clean face, where a film that grows is crowded and rough. Energies are electronic, with no zero-point energy unless they say so. The slab is Mo66, with its lowest 30 atoms held, in a cell of 1.11 nm² by 25 Å, with a dipole correction. Its k-mesh is 2×2 shifted for structures and 3×3 for energies, which are extrapolated from a Gaussian smearing of 0.2 eV. Each energy had a search for lower electronic states. rev-vdW-DF2's also tested for a magnet, and the other methods have spin only where it found one. Wavenumbers are with the slab held still, so by the reduced mass the stretch of a bond to one of its atoms is too low, by up to about half where that atom is much the lighter. Reactants and products are each at their lowest found, and apart, from runs that aren't among those timed here. Atoms count as bonded within 1.22 times the sum of their covalent radii plus 0.1 Å, and hollows of different stacking aren't told apart.", "search": "The learned potential PET-MAD began 18 scans and 40 guesses with the bonds half made, and refined the lowest, which it also tried at 24 other places. Another learned potential climbed from 32 copies of the lowest tops. DFT tried 4 of the lowest paths, and a lower one may exist. Moves between sites and conformers are taken to be faster than the step. One calculator jumped between all these structures, which is the likely cause of any warning on its trajectory's energy.", "known_errors": ["Against 15 barriers of small molecules on Ru, Rh, Ir and NiAl, derived from measurements (three are those of functionals that match molecular beams, one of them RPBE), the mean absolute error was 0.41 eV (46% of the mean size) in rev-vdW-DF2, 0.50 (55%) in r²SCAN+rVV10, 0.35 (39%) in optB88-vdW and 0.16 (18%) in RPBE. On average rev-vdW-DF2 put the 7 from the gas 0.56 eV (77%) too low, the 5 splittings on the surface 0.29 eV (31%) too low and the 3 recombinations 0.28 eV (22%) too high. In rev-vdW-DF2, 29 differences between them of over 0.2 eV (0.87 on average) were 58% off, and 86% had the right sign. So rev-vdW-DF2 missed our pass mark (0.2 eV and 25%, with differences under 50% off and 85% right in sign). RPBE met it. Trends between faces are barely tested. No measured case had a halogen, a precursor or a large ligand, or was on Mo or a silicide.", "A random 162 steps were searched again on PET-MAD alone, about three times as hard and from another seed. In rev-vdW-DF2 its top was over 0.1 eV lower (about 14% of a typical barrier) in 24, and that much higher in 11. Only 10 of the lower ones were converged saddles that lead to the products, and those were at most 0.5 eV lower.", "As a test of the program alone, VASP made r²SCAN+rVV10 single points on the same structures for 1099 steps of smaller fragments without spin. Its barriers differed from our DFT code's by a mean 0.004 eV (0.6% of their mean size), and by at most 0.03."], "outcome": "The top is a saddle that was converged on DFT's forces, with a negative curvature along its mode. DFT relaxations from its two sides gave the structures before and after it. Those could stop at 0.05 eV/Å, so either may be a shelf and no true minimum.", "top_above_the_reactants_eV": {"rev-vdW-DF2": 0.3, "r²SCAN+rVV10": 0.31, "optB88-vdW": 0.33, "RPBE": 0.32, "range": "0.03 eV, 10% of their mean size (0.03 eV without RPBE)"}, "reaction_energy_eV": {"rev-vdW-DF2": -0.62, "r²SCAN+rVV10": -0.69, "optB88-vdW": -0.65, "RPBE": -0.66, "range": "0.07 eV, 11% of their mean size (0.07 eV without RPBE)", "signs": "agree"}, "rates": {"about": "By transition-state theory, at kT/h over the highest in free energy of the top and the two sides, with no tunnelling, diffusion or count of equivalent paths. Where two fragments meet, a constant is per site, and is to be multiplied by both coverages. The adsorbate's atoms vibrate harmonically on a rigid slab, with imaginary modes and those under 50 cm⁻¹ raised to that, which understates the entropy of what is loosely bound.", "°C": [200, 300, 400], "forward": {"rev-vdW-DF2_zero_point_change_to_the_top_eV": -0.11, "rev-vdW-DF2_prefactor_over_the_top_at_300_°C_per_s": "9.4e+12", "log10_rate_constant_per_s": {"rev-vdW-DF2": [10.9, 11.3, 11.6], "r²SCAN+rVV10": [10.8, 11.2, 11.5], "optB88-vdW": [10.5, 11.0, 11.4], "RPBE": [10.7, 11.2, 11.5], "range": [0.4, 0.3, 0.2], "range_without_RPBE": [0.4, 0.3, 0.2]}}, "backward": {"rev-vdW-DF2_zero_point_change_to_the_top_eV": -0.03, "rev-vdW-DF2_prefactor_over_the_top_at_300_°C_per_s": "8.7e+12", "log10_rate_constant_per_s": {"rev-vdW-DF2": [3.5, 5.2, 6.4], "r²SCAN+rVV10": [2.5, 4.4, 5.7], "optB88-vdW": [2.8, 4.6, 5.9], "RPBE": [2.8, 4.6, 5.9], "range": [1.0, 0.8, 0.7], "range_without_RPBE": [1.0, 0.8, 0.7]}}}, "in_rev-vdW-DF2": {"apart": {"CH2C(O)CHC(CH)O*": "C to 3 Mo; H to 1 Mo; C to 2 Mo; O to 1 Mo; C to 1 Mo (×3); O to 3 Mo", "CH2C(O)CHC(C)O*": "C to 3 Mo (×2); O to 1 Mo; C to 1 Mo (×3); O to 3 Mo", "H*": "H to 2 Mo"}, "along_the_path": {"before": {"eV_against_the_top_on_the_structures_mesh": -0.29, "parting_C1–H2_Å": 1.17, "bonded": "C to 3 Mo; H to 1 Mo; C to 2 Mo; O to 1 Mo; C to 1 Mo (×3); O to 3 Mo"}, "top": {"eV_against_the_top_on_the_structures_mesh": 0.0, "parting_C1–H2_Å": 1.5, "bonded": "C to 3 Mo; H to 1 Mo; C to 2 Mo; O to 1 Mo; C to 1 Mo (×3); O to 3 Mo"}, "after": {"eV_against_the_top_on_the_structures_mesh": -0.87, "parting_C1–H2_Å": 2.77, "bonded": "C to 3 Mo; H to 3 Mo; C to 2 Mo; O to 1 Mo; C to 1 Mo (×3); O to 3 Mo"}}, "at_the_top": {"bonds_to_the_slab_Å": {"C1–Mo(s)": [2.08, 2.16, 2.27], "H2–Mo(s)": [1.82], "C3–Mo(s)": [2.54, 2.68], "O4–Mo(s)": [2.01], "C5–Mo(s)": [2.25], "C7–Mo(s)": [2.67], "C8–Mo(s)": [2.25], "O11–Mo(s)": [2.18, 2.19, 2.27]}, "own_bonds_Å": {"C1–C3": 1.44, "C3–O4": 1.37, "C3–C5": 1.46, "C5–C7": 1.44, "C7–C8": 1.44, "C7–O11": 1.39}, "bader_charge_e": -2.49, "bader_charges_e": {"C1": -0.71, "C3": 0.46, "O4": -1.07, "C5": -0.18, "C7": 0.4, "C8": -0.24, "O11": -1.16}, "work_function_eV": {"clean": 4.45, "with_it": 4.33}, "d_band_centre_of_the_bonded_atoms_when_clean_eV": -0.19, "largest_move_of_a_slab_atom_Å": 0.2, "wavenumbers_cm-1": "969i 155 228 239 287 303 323 346 391 404 434 493 514 528 559 574 610 679 721 838 849 913 989 1084 1182 1223 1259 1362 1407 1660 2972 3043 3063", "structure_Å": "C1 0.00 0.00 0.41; H2 0.99 -1.12 0.42; C3 -0.98 -0.72 1.18; O4 -0.71 -1.97 1.66; C5 -2.22 -0.14 1.68; H6 -2.60 -0.60 2.60; C7 -2.80 1.11 1.29; C8 -4.06 1.59 1.79; H9 -4.42 1.06 2.69; H10 -4.17 2.67 1.83; O11 -2.08 1.96 0.47; Mo(s) -1.08 -0.61 -1.50; Mo(s) -0.16 1.84 -0.55; Mo(s) 1.86 0.03 -0.69; Mo(s) -3.15 -1.29 -0.01; Mo(s) -1.03 -3.21 0.11; Mo(s) -5.12 0.59 0.06; Mo(s) -3.09 1.32 -1.47; Mo(s) -2.13 3.83 -0.67"}}, "run_times": ["a search for a fragment's poses with the learned potential PET-MAD (77 atoms): 515 s on 16 vCPUs (AMD EPYC).", "a search for a step's saddles with the learned potential PET-MAD (77 atoms): 239 s on 16 vCPUs (AMD EPYC).", "rev-vdW-DF2 search for a saddle and its ends in our DFT code, with the learned potential PET-MAD choosing the steps, 2 runs (77 atoms): 428 to 1,519 s each on 16 vCPUs (AMD EPYC, Intel Xeon).", "rev-vdW-DF2 relaxation of a slab in our DFT code (66 atoms): 29 s on 16 vCPUs (AMD EPYC).", "rev-vdW-DF2 single point on a slab in our DFT code, with a search for lower electronic states, 3 runs (66 to 77 atoms): 16 to 381 s each on 16 vCPUs (AMD EPYC).", "r²SCAN+rVV10 single point on a slab in our DFT code, with a search for lower electronic states, 2 runs (66 to 77 atoms): 117 to 237 s each on 16 vCPUs (AMD EPYC, Intel Xeon).", "optB88-vdW single point on a slab in our DFT code, with a search for lower electronic states, 2 runs (66 to 77 atoms): 36 to 124 s each on 16 vCPUs (AMD EPYC).", "RPBE single point on a slab in our DFT code, with a search for lower electronic states, 2 runs (66 to 77 atoms): 34 to 46 s each on 16 vCPUs (AMD EPYC).", "searches for saddles and their ends with a learned potential, and not DFT (77 atoms): 15 s on one shared H100.", "rev-vdW-DF2 force constants of an adsorbate by finite differences in our DFT code, 2 runs (77 atoms): 466 to 620 s each on 16 vCPUs (AMD EPYC)."]}